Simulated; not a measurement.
{"formula": "Co4InSe8", "space_group": "F-43m", "property": "relaxed structure and formation energy", "method": {"name": "r²SCAN", "program": "dft", "known_error": "On compounds other than oxides and halides in our tests, it missed measured formation enthalpies by 0.06 eV per atom and volumes by 1.6% on average. Its competing phases and elements may have used any of our builds. Put on one zero, their energies agreed within 0.13 meV per atom in nine of ten, but about one magnetic run in fifty ended in another state."}, "notes": ["A learned potential took the relaxation's first steps, and DFT finished it. No distortion of lower symmetry was looked for, except any that an order of spins or orbitals brings, so the crystal may be unstable against one.", "The hull is built from a list of measured and predicted phases of these elements, in the same method. Most of those were relaxed by a learned potential and then loosely by DFT, which in a few left the potential's cell as it was.", "In our tests the cohesive energies of 22 transition metals missed by 0.4 eV per atom on average, and a compound carries its elements' errors in proportion.", "The states at the Fermi level are averaged over about 0.1 eV.", "A label such as Se1 counts that element's sites, in the structure's order.", "Our list of phases has no other structure of this formula, so none was compared."], "values": {"formation_energy_eV_per_atom": -0.353, "energy_above_hull_meV_per_atom": 53, "cohesive_energy_eV_per_atom": 3.55, "band_gap_eV": 0.0, "states_at_fermi_level_per_eV_per_atom": 0.74, "unenhanced_sommerfeld_coefficient_mJ_per_K2_per_mol_of_atoms": 1.75, "density_g_per_cm3": 6.09, "volume_Å3_per_atom": 20.6, "magnetic_order": "none", "dimensions_of_bonding": 3, "is_polar": false, "nearest_neighbours_Å": {"Co–Se": 2.36, "In–Se": 2.54}, "neighbours": {"Co": "6 Se (3 at 2.36 and 3 at 2.44 Å) [CoSe₆ octahedron, angles 79 to 99°]", "In": "4 Se at 2.54 Å [InSe₄ tetrahedron]", "Se1": "3 Co at 2.44 Å and 1 In at 2.54 Å", "Se2": "3 Co at 2.36 Å"}, "shortest_distances_of_other_pairs_Å": {"Co–Co": 3.49}, "lowest_mixture_of_other_formulas": [{"formula": "Co3Se4", "space_group": "Fd-3m", "share_of_atoms": 0.404, "formation_energy_eV_per_atom": -0.339, "structure_is_from": "the Materials Project"}, {"formula": "CoSe2", "space_group": "Pnnm", "share_of_atoms": 0.404, "formation_energy_eV_per_atom": -0.335, "structure_is_from": "the Materials Project"}, {"formula": "In2Se3", "space_group": "P6_1", "share_of_atoms": 0.192, "formation_energy_eV_per_atom": -0.692, "structure_is_from": "the Materials Project"}], "energy_above_that_mixture_meV_per_atom": 53}, "structure": {"cell": {"a": 10.231}, "sites": [["Co", "16e", 0.3794, 0.3794, 0.3794], ["In", "4a", 0, 0, 0], ["Se", "16e", 0.1434, 0.1434, 0.1434], ["Se", "16e", 0.6094, 0.6094, 0.6094]], "relaxed_in": "r²SCAN", "before_relaxation": {"source": "a calculated one from the Alexandria database", "space_group": "F-43m", "cell": {"a": 10.334}, "sites": [["Co", "16e", 0.3795, 0.3795, 0.3795], ["In", "4a", 0, 0, 0], ["Se", "16e", 0.1445, 0.1445, 0.1445], ["Se", "16e", 0.6075, 0.6075, 0.6075]]}}, "notes_on_the_results": {"notes": ["Through its 6 Se, Co shares edges with 6 Co, and corners with 3 In. Through its 4 Se, In shares corners with 12 Co.", "The formation energy is relative to ferromagnetic fcc Co (lower in r²SCAN than its usual form), tetragonal In and trigonal Se.", "No lower state came from starting with parallel or opposed spins.", "Its Fermi level lies less than 0.1 eV below a gap of about 0.5 eV, with 1 hole between them for every 13 atoms."]}, "run_times": {"relaxation_and_ground_state": ["The learned potential PET-OMat, first guess at the structure, which DFT may not use (13 atoms): 13 s on 4 vCPUs (AMD EPYC).", "r²SCAN single point, 6 runs (13 atoms): from 21 s (6×6×6 k-mesh, light settings) to 51 s (6×6×6 k-mesh, spin-polarised, light settings) on 4 vCPUs (Intel Xeon), summing to 3.4 min.", "r²SCAN single point, 8 runs (spin-polarised, light settings): from 22 s (26 atoms, 108 k-points) to 65 s (13 atoms, 6×6×6 k-mesh) on 16 vCPUs, summing to 6.5 min.", "r²SCAN relaxation (13 atoms, 5×5×5 k-mesh, 5 steps): 31 s on 4 vCPUs (Intel Xeon).", "r²SCAN single point with band energies (13 atoms, 6×6×6 k-mesh, bands at 47 k-points): 43 s on 4 vCPUs (Intel Xeon).", "Together these used 2.1 vCPU-hours."]}}